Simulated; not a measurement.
{"series": "Al through openings in monolayer 1H-WS₂", "what_changes": "the opening", "about": "These values are gathered from the members' own records, and the series may have further members that aren't given here. A pair of members is compared in the methods that have both. The methods disagree on it if two put it in opposite orders, each by more than any stated margin, and it's otherwise too close to tell if one is within that margin. Signs are counted likewise. A percentage is null where the mean size is within the margin. Agreement between methods doesn't show that they're right.", "quantities": [{"quantity": "the barrier for one neutral atom to pass through, from where it lands on the upper face (0 where it falls into the opening; a low one can hide a deep trap, as it leaves out the energy to get away), in eV", "methods_and_checks": ["Plane-wave PAW DFT in our DFT code, on a neutral, free-standing sheet. r²SCAN+rVV10 (in TaS₂ and NbS₂, rev-vdW-DF2) relaxed the minima and paths, which the learned potential PET-MAD-S 1.6 proposed, and the other functionals are single points at its structures. The barriers are unchecked, as we found no measured one for a metal's passage through a known opening. Against related measurements, mostly on supported sheets or bulk crystals, r²SCAN+rVV10 missed two of our marks. Taking a top under the free atom's energy plus 0.3 eV as passable, it gave 4 of 5 reported outcomes (3 of them inferred with DFT's help), but not the only one that was blocked, Au at bilayer silica. For K on graphene it gave a binding 46% (0.46 eV) stronger, and a height just over 7% lower, than those on graphite, against marks of 25% and 7%. It met our marks on 6 bond lengths in graphene's holes (1.2% off on average; 4 are EXAFS fits of N-doped carbon powders) and on adatoms' sites and magnetism (5 of 6 right, but not Co's site). The search can miss a lower path or minimum. A second one, with other random starts and twice the effort, moved 5 of 58 random cases' barriers by over 0.1 eV: one down by 0.4 eV (53%), and four up by 8 to 14%. Another learned potential led DFT to a barrier over 0.1 eV lower in 2 of 27 (by 4 to 5%), and to such a deeper minimum in 1 of 28 (by 7% of its binding). Cells about twice as large moved 10 barriers by 0.05 eV on average (1.5% of their mean, but 45% of the smallest), and their binding energies by up to 7%, though the cases that depend most on the k-mesh weren't among them. In 4 cases VASP, on the same structures, differed by up to 0.02 eV in the barrier (at most 8%) and up to 0.13 eV in the binding energy (29% of that one)."], "members": [{"member": "O in place of one S of the upper face", "r²SCAN+rVV10": 4.77, "HSE06+rVV10": 4.8, "rev-vdW-DF2": 4.96, "RPBE": 4.77}, {"member": "no defect", "r²SCAN+rVV10": 4.2, "HSE06+rVV10": 4.04, "rev-vdW-DF2": 4.56, "RPBE": 4.59}, {"member": "one S vacancy in the upper face", "note": "In r²SCAN+rVV10 the cell's moment is 3 μB at the upper landing and 1 at the top, so the barrier assumes that the spin changes freely on the way.", "r²SCAN+rVV10": 4.89, "HSE06+rVV10": 4.93, "rev-vdW-DF2": 4.88, "RPBE": 4.97}, {"member": "one W vacancy", "note": "From above the atom relaxes as far as it does from below, so no barrier was found on the way in. What holds it back is the depth of its minimum. In r²SCAN+rVV10 the opening holds the atom 6.5 eV more tightly than the perfect sheet does, so getting away costs more than passing.", "r²SCAN+rVV10": 0.0}, {"member": "two S vacancies, one in each face and as close as they can be", "note": "In r²SCAN+rVV10 the cell's moment is 3 μB at the upper landing and 1 at the top, so the barrier assumes that the spin changes freely on the way.", "r²SCAN+rVV10": 3.11, "HSE06+rVV10": 2.89, "rev-vdW-DF2": 3.13, "RPBE": 3.39}, {"member": "two neighbouring S vacancies in the upper face", "note": "In r²SCAN+rVV10 the cell's moment is 3 μB at the upper landing and 1 at the top, so the barrier assumes that the spin changes freely on the way.", "r²SCAN+rVV10": 3.25, "HSE06+rVV10": 3.32, "rev-vdW-DF2": 3.22, "RPBE": 3.36}, {"member": "a vacancy of one W and three of its S neighbours (cut from the upper face)", "note": "From below the atom can stop at a height of -2.1 Å, but a way that never rises more than 0.1 eV above that leads on to a minimum that is 1.35 eV lower, in r²SCAN+rVV10 on the coarser k-mesh. So that minimum is taken as the landing. A negative barrier means that those single points put the top's structure under the landing's, so that they show no barrier at that structure. In r²SCAN+rVV10 the opening holds the atom 3.4 eV more tightly than the perfect sheet does, so getting away costs more than passing.", "r²SCAN+rVV10": 0.21, "HSE06+rVV10": 0.26, "rev-vdW-DF2": 0.2, "RPBE": 0.16}, {"member": "two neighbouring empty S columns", "note": "In r²SCAN+rVV10 the opening holds the atom 1.9 eV more tightly than the perfect sheet does, so getting away costs more than passing.", "r²SCAN+rVV10": 1.61, "HSE06+rVV10": 1.75, "rev-vdW-DF2": 1.37, "RPBE": 1.32}, {"member": "a vacancy of one W and all its six S neighbours", "note": "From above the atom relaxes as far as it does from below, so no barrier was found on the way in. What holds it back is the depth of its minimum. In r²SCAN+rVV10 the opening holds the atom 6.2 eV more tightly than the perfect sheet does, so getting away costs more than passing. ", "r²SCAN+rVV10": 0.0}], "agreement": {"margin": 0.1, "all methods": {"on_each_member's_sign": {"agree": 7, "disagree": 0}, "on_each_pair's_order": {"agree": 19, "disagree": 0, "too_close_to_tell": 2}}, "HSE06+rVV10 against r²SCAN+rVV10": {"on_each_member's_sign": {"agree": 7, "disagree": 0}, "on_each_pair's_order": {"agree": 21, "disagree": 0}, "mean_difference": -0.00714, "mean_absolute_difference_as_percent_of_the_mean_size": 3.2, "mean_absolute_difference_in_changes_between_members_as_percent_of_their_mean_size": 7.3}, "rev-vdW-DF2 against r²SCAN+rVV10": {"on_each_member's_sign": {"agree": 7, "disagree": 0}, "on_each_pair's_order": {"agree": 19, "disagree": 0, "too_close_to_tell": 2}, "mean_difference": 0.04, "mean_absolute_difference_as_percent_of_the_mean_size": 3.9, "mean_absolute_difference_in_changes_between_members_as_percent_of_their_mean_size": 10.6}, "RPBE against r²SCAN+rVV10": {"on_each_member's_sign": {"agree": 7, "disagree": 0}, "on_each_pair's_order": {"agree": 20, "disagree": 0, "too_close_to_tell": 1}, "mean_difference": 0.0743, "mean_absolute_difference_as_percent_of_the_mean_size": 5.4, "mean_absolute_difference_in_changes_between_members_as_percent_of_their_mean_size": 13.1}}}, {"quantity": "the atom's binding energy in the deepest minimum that was found at the opening with the sheet's atoms in their places, from the free atom (positive where it binds), in eV", "methods_and_checks": ["Plane-wave PAW DFT in our DFT code, on a neutral, free-standing sheet. r²SCAN+rVV10 (in TaS₂ and NbS₂, rev-vdW-DF2) relaxed the minima and paths, which the learned potential PET-MAD-S 1.6 proposed, and the other functionals are single points at its structures. The barriers are unchecked, as we found no measured one for a metal's passage through a known opening. Against related measurements, mostly on supported sheets or bulk crystals, r²SCAN+rVV10 missed two of our marks. Taking a top under the free atom's energy plus 0.3 eV as passable, it gave 4 of 5 reported outcomes (3 of them inferred with DFT's help), but not the only one that was blocked, Au at bilayer silica. For K on graphene it gave a binding 46% (0.46 eV) stronger, and a height just over 7% lower, than those on graphite, against marks of 25% and 7%. It met our marks on 6 bond lengths in graphene's holes (1.2% off on average; 4 are EXAFS fits of N-doped carbon powders) and on adatoms' sites and magnetism (5 of 6 right, but not Co's site). The search can miss a lower path or minimum. A second one, with other random starts and twice the effort, moved 5 of 58 random cases' barriers by over 0.1 eV: one down by 0.4 eV (53%), and four up by 8 to 14%. Another learned potential led DFT to a barrier over 0.1 eV lower in 2 of 27 (by 4 to 5%), and to such a deeper minimum in 1 of 28 (by 7% of its binding). Cells about twice as large moved 10 barriers by 0.05 eV on average (1.5% of their mean, but 45% of the smallest), and their binding energies by up to 7%, though the cases that depend most on the k-mesh weren't among them. In 4 cases VASP, on the same structures, differed by up to 0.02 eV in the barrier (at most 8%) and up to 0.13 eV in the binding energy (29% of that one)."], "members": [{"member": "O in place of one S of the upper face", "r²SCAN+rVV10": 1.74, "HSE06+rVV10": 1.82, "rev-vdW-DF2": 1.65, "RPBE": 0.96}, {"member": "no defect", "r²SCAN+rVV10": 1.08, "HSE06+rVV10": 1.16, "rev-vdW-DF2": 1.04, "RPBE": 0.51}, {"member": "one S vacancy in the upper face", "r²SCAN+rVV10": 2.6, "HSE06+rVV10": 2.8, "rev-vdW-DF2": 2.21, "RPBE": 1.73}, {"member": "one W vacancy", "r²SCAN+rVV10": 7.55, "HSE06+rVV10": 8.09, "rev-vdW-DF2": 6.77, "RPBE": 6.37}, {"member": "two S vacancies, one in each face and as close as they can be", "r²SCAN+rVV10": 2.23, "HSE06+rVV10": 2.44, "rev-vdW-DF2": 1.86, "RPBE": 1.4}, {"member": "two neighbouring S vacancies in the upper face", "r²SCAN+rVV10": 2.64, "HSE06+rVV10": 2.83, "rev-vdW-DF2": 2.25, "RPBE": 1.78}, {"member": "a vacancy of one W and three of its S neighbours (cut from the upper face)", "r²SCAN+rVV10": 4.51, "HSE06+rVV10": 4.62, "rev-vdW-DF2": 4.12, "RPBE": 3.77}, {"member": "two neighbouring empty S columns", "r²SCAN+rVV10": 2.94, "HSE06+rVV10": 3.13, "rev-vdW-DF2": 2.58, "RPBE": 2.08}, {"member": "a vacancy of one W and all its six S neighbours", "r²SCAN+rVV10": 7.26, "HSE06+rVV10": 7.38, "rev-vdW-DF2": 6.93, "RPBE": 6.59}], "agreement": {"margin": 0.1, "all methods": {"on_each_member's_sign": {"agree": 9, "disagree": 0}, "on_each_pair's_order": {"agree": 34, "disagree": 1, "too_close_to_tell": 1}}, "HSE06+rVV10 against r²SCAN+rVV10": {"on_each_member's_sign": {"agree": 9, "disagree": 0}, "on_each_pair's_order": {"agree": 35, "disagree": 0, "too_close_to_tell": 1}, "mean_difference": 0.191, "mean_absolute_difference_as_percent_of_the_mean_size": 5.3, "mean_absolute_difference_in_changes_between_members_as_percent_of_their_mean_size": 5.2}, "rev-vdW-DF2 against r²SCAN+rVV10": {"on_each_member's_sign": {"agree": 9, "disagree": 0}, "on_each_pair's_order": {"agree": 34, "disagree": 1, "too_close_to_tell": 1}, "mean_difference": -0.349, "mean_absolute_difference_as_percent_of_the_mean_size": 9.6, "mean_absolute_difference_in_changes_between_members_as_percent_of_their_mean_size": 8.5}, "RPBE against r²SCAN+rVV10": {"on_each_member's_sign": {"agree": 9, "disagree": 0}, "on_each_pair's_order": {"agree": 34, "disagree": 1, "too_close_to_tell": 1}, "mean_difference": -0.818, "mean_absolute_difference_as_percent_of_the_mean_size": 22.6, "mean_absolute_difference_in_changes_between_members_as_percent_of_their_mean_size": 7.1}}}]}